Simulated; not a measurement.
{"formula": "Pd2Au5In", "space_group": "Pbam", "property": "relaxed structure and formation energy", "method": {"name": "r²SCAN", "program": "dft", "known_error": "On alloys and other crystals with few anions or none in our tests, it missed measured formation enthalpies by 0.05 eV per atom and volumes by 1.5% on average. Its competing phases and elements may have used any of our builds. Put on one zero, their energies agreed within 0.13 meV per atom in nine of ten, but about one magnetic run in fifty ended in another state."}, "notes": ["A learned potential took the relaxation's first steps, and DFT finished it. No distortion of lower symmetry was looked for, except any that an order of spins or orbitals brings, so the crystal may be unstable against one.", "The values with spin–orbit coupling rest on a further run, with no atom moved. All the others leave it out.", "The hull is built from a list of measured and predicted phases of these elements, in the same method. Most of those were relaxed by a learned potential and then loosely by DFT, which in a few left the potential's cell as it was.", "In our tests the cohesive energies of 22 transition metals missed by 0.4 eV per atom on average, and a compound carries its elements' errors in proportion.", "The states at the Fermi level are averaged over about 0.1 eV.", "A label such as Au1 counts that element's sites, in the structure's order.", "The formation energy is relative to fcc Pd (ferromagnetic in r²SCAN, unlike the real metal; the moments lower that metal by about 10 meV per Pd atom), fcc Au and tetragonal In.", "Our list of phases has no other structure of this formula, so none was compared."], "structure": {"cell": {"a": 5.808, "b": 11.611, "c": 4.063}, "sites": [["Pd", "4g", 0.2323, 0.3806, 0], ["Au", "2b", 0, 0, 0.5], ["Au", "4g", 0.2335, 0.129, 0], ["Au", "4h", 0.017, 0.7499, 0.5], ["In", "2d", 0, 0.5, 0.5]], "relaxed_in": "r²SCAN", "before_relaxation": {"source": "a calculated one from the Alexandria database", "space_group": "Pbam", "cell": {"a": 5.855, "b": 11.705, "c": 4.12}, "sites": [["Pd", "4g", 0.2319, 0.3809, 0], ["Au", "2b", 0, 0, 0.5], ["Au", "4g", 0.2319, 0.1292, 0], ["Au", "4h", 0.0187, 0.7498, 0.5], ["In", "2d", 0, 0.5, 0.5]]}}, "values": {"formation_energy_eV_per_atom": -0.23, "energy_above_hull_meV_per_atom": 9, "cohesive_energy_eV_per_atom": 3.69, "band_gap_eV": 0.0, "states_at_fermi_level_per_eV_per_atom": 0.25, "unenhanced_sommerfeld_coefficient_mJ_per_K2_per_mol_of_atoms": 0.58, "density_g_per_cm3": 15.91, "volume_Å3_per_atom": 17.12, "magnetic_order": "none", "formation_energy_with_spin_orbit_eV_per_atom": -0.232, "band_gap_with_spin_orbit_eV": 0.0, "states_at_fermi_level_with_spin_orbit_per_eV_per_atom": 0.26, "dimensions_of_bonding": 3, "is_polar": false, "nearest_neighbours_Å": {"Pd–In": 2.81, "Au–Au": 2.86}, "neighbours": {"Pd": "2 In at 2.81 Å and 10 Au at 2.89 to 2.92 Å [cuboctahedron]", "Au1": "6 Au (4 at 2.87 and 2 at 2.91 Å), 2 In at 2.90 Å and 4 Pd at 2.91 Å [cuboctahedron]", "Au2": "6 Au (2 at 2.86 and 4 at 2.87 Å), 4 Pd at 2.89 to 2.92 Å and 2 In at 2.96 Å [cuboctahedron]", "Au3": "7 Au at 2.86 to 2.91 Å, 1 In at 2.90 Å and 4 Pd at 2.92 Å [cuboctahedron]", "In": "4 Pd at 2.81 Å and 8 Au (4 at 2.90 and 4 at 2.96 Å) [cuboctahedron]"}, "shortest_distances_of_other_pairs_Å": {"Pd–Pd": 3.87}, "lowest_mixture_of_other_formulas": [{"formula": "Pd2AuIn", "space_group": "P4/mmm", "share_of_atoms": 0.5, "formation_energy_eV_per_atom": -0.478, "structure_is_from": "OQMD"}, {"formula": "Au", "share_of_atoms": 0.5}], "energy_above_that_mixture_meV_per_atom": 9}, "notes_on_the_results": {"notes": ["The relaxed crystal is itself among the listed phases, one from Alexandria.", "No lower state came from starting with parallel spins.", "Its electrons could fill whole bands, but these overlap the next by at least 1.23 eV."]}, "run_times": {"relaxation_and_ground_state": ["The learned potential PET-MAD, first guess at the structure, which DFT may not use (16 atoms): 18 s on 4 vCPUs (AMD EPYC).", "r²SCAN single point, 2 runs (16 atoms): 34 s (150 k-points, light settings) and 44 s (32 k-points, spin-polarised) on 4 vCPUs (Intel Xeon).", "r²SCAN single point, 3 runs (16 atoms): from 16 s (150 k-points, spin-polarised, light settings) to 32 s (324 k-points) on 16 vCPUs (Intel Xeon), summing to 77 s.", "r²SCAN relaxation, 2 runs (16 atoms): 40 s (324 k-points, 5 steps) and 44 s (140 k-points, 7 steps) on 16 vCPUs (Intel Xeon).", "r²SCAN single point with band energies (16 atoms, 180 k-points, bands at 156 k-points): 41 s on 16 vCPUs (Intel Xeon).", "r²SCAN single point with density of states (16 atoms, 64 k-points, 512-point k-mesh for the density of states): 21 s on 16 vCPUs (Intel Xeon).", "r²SCAN+SOC single point with density of states (16 atoms, 64 k-points, 512-point k-mesh for the density of states): 1.7 min on 16 vCPUs (Intel Xeon).", "Together these used 93 vCPU-minutes."]}}